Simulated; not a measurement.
{"formula": "Pd15AuIn4", "space_group": "P4/mmm", "property": "plasma frequency and Fermi velocity", "method": {"name": "r²SCAN", "program": "The DFT code and BoltzTraP2 26.3.1", "known_error": "In our tests on 28 metals, its plasma frequencies missed the measured ones by 13% in the median and were mostly too high, most of all in the magnets Fe and FeSn, at 1.7 and 2.6 times the measured."}, "notes": ["BoltzTraP2 interpolated the bands from 7854 irreducible k-points. The sums over the Fermi surface are at 300 K, without spin–orbit coupling. The plasma frequency is Drude's, unscreened. All electrons are taken to have one mean free path λ, which isn't calculated. Correlations that make electrons heavier are left out."], "structure": {"cell": {"a": 4, "c": 19.853}, "sites": [["Pd", "1a", 0, 0, 0], ["Pd", "2e", 0, 0.5, 0.5], ["Pd", "2g", 0, 0, 0.1977], ["Pd", "2g", 0, 0, 0.3989], ["Pd", "4i", 0, 0.5, 0.099], ["Pd", "4i", 0, 0.5, 0.2984], ["Au", "1c", 0.5, 0.5, 0], ["In", "2h", 0.5, 0.5, 0.1987], ["In", "2h", 0.5, 0.5, 0.3996]], "relaxed_in": "r²SCAN", "starting_structure": "a calculated one from the Alexandria database"}, "values": {"plasma_frequency_eV": 4.09, "rms_fermi_velocity_1e5_m_per_s": 3.87, "resistivity_times_mean_free_path_1e-16_ohm_m2": 14.0, "lowest_plasma_frequency_eV": 3.58, "highest_plasma_frequency_eV": 4.32, "resistivity_times_mean_free_path_along_best_axis_1e-16_ohm_m2": 12.5, "resistivity_times_mean_free_path_along_worst_axis_1e-16_ohm_m2": 18.5}, "ground_state": {"method": "r²SCAN", "program": "dft", "energy_above_hull_meV_per_atom": 23, "magnetic_order": "none"}, "notes_on_the_results": {"notes": ["The plasma frequency is 4.32 eV in the ab plane and 3.58 along c, with a root mean square of 4.09. On their own k-mesh, these sums have 0.68 states per eV and atom at the Fermi level.", "The resistivity times λ is 12.5 × 10⁻¹⁶ Ω m² in the ab plane and 18.5 along c, with a harmonic mean of 14.0."]}, "run_times": {"this_property": ["r²SCAN single point with band energies, 35 runs (20 atoms, 144 k-points): from 18 s (bands at 40 k-points) to 2.8 min (bands at 320 k-points) on 16 vCPUs, summing to 43 min.", "BoltzTraP2, band interpolation and Boltzmann transport, 6 runs (20 atoms): from 6 s (14 bands, 40 irreducible k-points) to 70 s (15 bands, 2,880 irreducible k-points) on 4 vCPUs, summing to 1.8 min.", "BoltzTraP2, band interpolation and Boltzmann transport (20 atoms, 15 bands, 7,854 irreducible k-points): 5.1 min on 32 vCPUs (AMD EPYC).", "Together these used 14 vCPU-hours."]}}